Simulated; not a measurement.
{"formula": "Sr2Au3In4Sn", "space_group": "P-4m2", "property": "plasma frequency and Fermi velocity", "method": {"name": "r²SCAN", "program": "The DFT code and BoltzTraP2 26.3.1", "known_error": "In our tests on 28 metals, its plasma frequencies missed the measured ones by 13% in the median and were mostly too high, most of all in the magnets Fe and FeSn, at 1.7 and 2.6 times the measured."}, "notes": ["BoltzTraP2 interpolated the bands from 528 irreducible k-points. The sums over the Fermi surface are at 300 K, without spin–orbit coupling. The plasma frequency is Drude's, unscreened. All electrons are taken to have one mean free path λ, which isn't calculated. Correlations that make electrons heavier are left out."], "values": {"plasma_frequency_eV": 4.89, "rms_fermi_velocity_1e5_m_per_s": 7.79, "resistivity_times_mean_free_path_1e-16_ohm_m2": 16.5, "lowest_plasma_frequency_eV": 3.85, "highest_plasma_frequency_eV": 5.33, "resistivity_times_mean_free_path_along_best_axis_1e-16_ohm_m2": 13.9, "resistivity_times_mean_free_path_along_worst_axis_1e-16_ohm_m2": 26.1}, "structure": {"cell": {"a": 4.641, "c": 11.938}, "sites": [["Sr", "2g", 0, 0.5, 0.2553], ["Au", "1a", 0, 0, 0], ["Au", "2g", 0, 0.5, 0.6322], ["In", "1c", 0.5, 0.5, 0.5], ["In", "1d", 0, 0, 0.5], ["In", "2g", 0, 0.5, 0.8573], ["Sn", "1b", 0.5, 0.5, 0]], "relaxed_in": "r²SCAN", "starting_structure": "a calculated one from the Alexandria database"}, "ground_state": {"method": "r²SCAN", "program": "dft", "energy_above_hull_meV_per_atom": 36, "magnetic_order": "none"}, "notes_on_the_results": {"notes": ["The plasma frequency is 5.33 eV in the ab plane and 3.85 along c, with a root mean square of 4.89. On their own k-mesh, these sums have 0.39 states per eV and atom at the Fermi level.", "The resistivity times λ is 13.9 × 10⁻¹⁶ Ω m² in the ab plane and 26.1 along c, with a harmonic mean of 16.5."]}, "run_times": {"this_property": ["r²SCAN single point with band energies (10 atoms, 196 k-points, bands at 40 k-points): 30 s on 4 vCPUs (AMD EPYC).", "r²SCAN single point with band energies, 6 runs (10 atoms, 196 k-points): from 16 s (bands at 216 k-points) to 45 s (bands at 320 k-points) on 16 vCPUs (AMD EPYC), summing to 3.3 min.", "BoltzTraP2, band interpolation and Boltzmann transport, 4 runs (10 atoms, 6 bands): from 11 s (40 irreducible k-points) to 16 s (528 irreducible k-points) on 4 vCPUs (AMD EPYC), summing to 52 s.", "Together these used 59 vCPU-minutes."]}}